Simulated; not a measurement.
{"formula": "Mg3TeSe2", "space_group": "Cc", "property": "piezoelectric response", "method": {"name": "r²SCAN+rVV10, from the Berry phases and stresses of strained cells, the Born charges and the vibrations at Γ, at 0 K, with the response to a field in r²SCAN", "program": "dft", "known_error": "In our tests of r²SCAN on three crystals like wurtzite, d₃₃ was 2 to 20% from the measured one, and a soft crystal's coefficients, or those whose electrons' and atoms' parts largely cancel, can be much further off."}, "notes": ["The coefficients are the independent ones of one domain, in Voigt's notation, with x along a and y in the plane of a and b. e is for a held strain, and d for a free crystal.", "The values leave out spin–orbit coupling.", "The remaining notes are on the crystal's structure and ground state.", "The gap in r²SCAN+rVV10 is typically 20 to 30% too narrow, by our tests.", "With spin–orbit coupling a gap in r²SCAN+rVV10 is usually too narrow, so it needn't be nearer the real one than the gap without."], "structure": {"cell": {"a": 7.461, "b": 12.939, "c": 7.452, "beta": 109.3}, "sites": [["Mg", "4a", 0, 0.0824, 0], ["Mg", "4a", 0.0262, 0.239, 0.5018], ["Mg", "4a", 0.031, 0.4057, 0.0222], ["Te", "4a", 0.3934, 0.086, 0.1308], ["Se", "4a", 0.3928, 0.2544, 0.6339], ["Se", "4a", 0.3947, 0.4175, 0.1332]], "relaxed_in": "r²SCAN+rVV10", "starting_structure": "a calculated one from the Alexandria database"}, "values": {"largest_longitudinal_e_C_per_m2": 0.25, "largest_longitudinal_d_pC_per_N": 5.3, "largest_shear_d_pC_per_N": 9.3, "size_of_hydrostatic_d_pC_per_N": 0.1, "largest_longitudinal_g_mV_m_per_N": 84.3, "largest_thickness_coupling_k2_percent": 1.3, "largest_shear_thickness_coupling_k2_percent": 3.2, "largest_clamped_film_e31f_C_per_m2": 0.22, "largest_harvesting_figure_GPa": 0.8, "e_C_per_m2": {"e11": 0.17, "e12": -0.17, "e13": -0.01, "e15": 0.12, "e24": 0.13, "e26": -0.18, "e31": 0.12, "e32": 0.12, "e33": -0.24, "e35": 0.0}, "d_pC_per_N": {"d11": 3.7, "d12": -3.7, "d13": -0.1, "d15": 5.2, "d24": 5.5, "d26": -7.5, "d31": 2.6, "d32": 2.6, "d33": -5.2, "d35": -0.2}, "elastic_constants_GPa": {"C11": 72.6, "C12": 35.7, "C13": 30.7, "C22": 72.4, "C23": 31.0, "C33": 77.1, "C44": 13.6, "C55": 13.5, "C66": 18.3, "C15": 6.9, "C25": -6.7, "C35": 0.0, "C46": -6.8}}, "ground_state": {"method": "r²SCAN+rVV10", "program": "dft", "energy_above_hull_meV_per_atom": 27, "magnetic_order": "none"}, "notes_on_the_results": {"notes": ["The longitudinal e is largest in size along (x, y, z) = (−0.47, 0.82, 0.34), at +0.25 C/m². Of that, −0.48 comes from the electrons with the atoms held, and +0.73 from the atoms' shifts.", "A plate's most nearly longitudinal thickness vibration has a coupling k² of up to 1.3%, with the plate's normal along (x, y, z) = (−0.47, 0.81, 0.34). Along it, the static permittivity with the cell held is 6.9, and the stiffness against stretching is 77 GPa. A shear thickness vibration's k² is up to 3.2%, with the normal along b. Its motion is along (x, y, z) = (0.81, 0.00, −0.58), with an e of 0.22 C/m² in size and a stiffness at zero field of 23.2 GPa. The static permittivity along that normal is 6.9.", "In a film that its substrate holds in the plane, the transverse coefficient e₃₁,f, which is the charge on its faces for a stretch in the plane, is up to 0.22 C/m² in size, with the film's normal along (x, y, z) = (0.95, 0.00, 0.33). With that normal, e₃₁,f is −0.22 C/m² for any stretch in the plane. Of the −0.22, +0.44 comes from the electrons with the atoms held, and −0.66 from the atoms' shifts. The harvesting figure e₃₁,f²/ε is up to 0.8 GPa, with the normal along (x, y, z) = (−0.47, 0.82, 0.34), where the film's relative permittivity is 7.0.", "In size, the largest longitudinal d is 5.3 pC/N, along (x, y, z) = (−0.47, 0.82, 0.34). The largest voltage coefficient g of a plate with electrodes on its faces, which is d over the free crystal's permittivity, both along its normal, is 84.3 mV m/N, along (x, y, z) = (−0.47, 0.82, 0.34). The largest shear coefficient of any cut is 9.3 pC/N in size, with the field along b, and the shear in a plane that contains the field. The hydrostatic coefficient, which is the polarisation that an equal pressure on all sides gives, is 0.1 pC/N in size."]}, "run_times": {"this_property": ["r²SCAN+rVV10 finite-difference Γ-point phonons with their ground state (12 atoms, 60 k-points): 4.0 min on 16 vCPUs (AMD EPYC).", "r²SCAN DFPT permittivity and Born charges with their ground state (12 atoms, 60 k-points, further k-points of its own for the field's response): 62 s on 16 vCPUs (AMD EPYC).", "r²SCAN+rVV10 single point with Berry-phase polarisation, 5 runs (12 atoms, 4×4×4 k-mesh): 82 s to 1.8 min each on 4 vCPUs (AMD EPYC), summing to 7.6 min.", "r²SCAN+rVV10 single point with Berry-phase polarisation, 4 runs (12 atoms, 4×4×4 k-mesh): 41 to 46 s each on 16 vCPUs (AMD EPYC), summing to 2.9 min.", "Together these used 2.6 vCPU-hours."]}}